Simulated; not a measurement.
{"formula": "Ni4Pd5", "space_group": "I4/mmm", "property": "magnetic ground state among collinear orders", "method": {"name": "r²SCAN", "program": "dft", "known_error": "On metals of V to Ni other than oxides and halides in our tests, it told rightly whether a magnet has a net moment or is an antiferromagnet in 82 of 96, made strong magnets' net moments 14% too large on average, and gave moments to 13 of 22 that have no magnetic order. Its competing phases and elements may have used one too. Put on one zero, their energies agreed within 0.13 meV per atom in nine of ten, but about one magnetic run in fifty ended in another state."}, "notes": ["The moments are spins alone, and a site's is that within a sphere whose radius is about 0.4 of its atom's shortest bond.", "A label such as Pd1 counts that element's sites, in the structure's order.", "Moments that are too large can reverse the polarisation's sign, as they do in iron.", "In our tests r²SCAN made most magnetic metals' net moments too large, a few by over half. A weak moment can be several times too large, and even a large one may not be real."], "caution": "Some of these results are doubtful; see the notes after them.", "structure": {"cell": {"a": 7.889, "c": 3.839}, "sites": [["Ni", "8i", 0.3448, 0, 0], ["Pd", "2a", 0, 0, 0], ["Pd", "8h", 0.329, 0.329, 0]], "relaxed_in": "r²SCAN", "starting_structure": "a calculated one from the Alexandria database"}, "values": {"magnetic_order": "ferromagnetic", "kind_of_order_is_decided_in_this_method": true, "net_moment_μB_per_formula_unit": 4.93, "magnetisation_T": 0.48, "site_moments_μB": {"Ni": 1.03, "Pd1": 0.24, "Pd2": 0.24}, "spin_polarisation_at_fermi_level_percent": -39, "list_of_orders": [{"order": "parallel spins with another filling of the orbitals", "energy_meV_per_magnetic_atom": -47}, {"order": "spins opposed in none of the Ni–Ni pairs at 2.45 Å and 1/4 at 3.84 Å", "energy_meV_per_magnetic_atom": -17.4}, {"order": "spins opposed in none of the Ni–Ni pairs at 2.45 Å and half at 3.84 Å", "energy_meV_per_magnetic_atom": -9.3}, {"order": "parallel spins", "energy_meV_per_magnetic_atom": 0}, {"order": "spins opposed in all of the Ni–Ni pairs at 2.45 Å and none at 3.84 Å", "energy_meV_per_magnetic_atom": 67}]}, "ground_state": {"method": "r²SCAN", "program": "dft", "energy_above_hull_meV_per_atom": 38}, "notes_on_the_results": {"notes": ["By their coarse meshes of k-points, the list's energies can be several meV off.", "The polarisation is averaged over about 0.1 eV, and is negative since it favours the minority spin.", "Another structure of this formula, one from Alexandria in space group Immm, lies 8 meV per atom below the crystal.", "This is the lowest state found from 13 collinear starts. The list's distances and energies, per Ni, are from rougher runs with fewer k-points, on the structure relaxed from parallel spins. With the two compared states relaxed and with the full k-points, the best other state lies 26 meV per Ni higher. The list leaves out further states, from +75 up."]}}